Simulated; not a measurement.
{"formula": "W7MoSe16", "space_group": "P-6m2", "property": "pair of antisites", "of": {"defect": "Mo and W on each other's sites", "charge": 0}, "method": {"name": "r²SCAN+rVV10 supercell, relaxed in a fixed cell", "program": "dft", "known_error": "It wasn't checked against measurement; in seven tests a larger cell changed it by up to 0.34 eV, and may change it by more where the two atoms aren't neighbours or leave their sites."}, "notes": ["Two nearby atoms of unlike elements, from among Mo and W, were exchanged in a supercell of 72 atoms that repeats every 11.4 Å, and all atoms were relaxed in the fixed cell.", "Only the neutral defect was calculated, though in a crystal with a gap a charged one may cost less.", "An element's sites are numbered in the order in which the structure lists them.", "The values leave out spin–orbit coupling."], "caution": "The crystal's structure or ground state is in some doubt; see the notes after the results.", "values": {"energy_to_exchange_two_nearby_atoms_eV": 0.0}, "structure": {"cell": {"a": 6.602, "c": 13.143}, "sites": [["W", "1a", 0, 0, 0], ["W", "3j", 0.5, 0.5, 0], ["W", "3k", 0.8327, 0.1673, 0.5], ["Mo", "1d", "1/3", "2/3", 0.5], ["Se", "2g", 0, 0, 0.3737], ["Se", "2h", "1/3", "2/3", 0.1267], ["Se", "6n", 0.5001, 0.4999, 0.3734], ["Se", "6n", 0.8333, 0.1667, 0.1267]], "relaxed_in": "r²SCAN+rVV10", "starting_structure": "an ordered model of a disordered alloy, made by putting other elements into a structure from the Materials Project or the Crystallography Open Database and relaxing it with the learned potential PET-OMat"}, "ground_state": {"method": "r²SCAN+rVV10", "program": "dft", "energy_above_hull_meV_per_atom": 0, "magnetic_order": "none"}, "notes_on_the_results": {"notes": ["The cheapest pair is Mo–W1 (7.60 Å), whose exchange takes 0.00 eV.", "The mean distance to the atoms that were nearest to each site goes from 2.53 to 2.53 Å with W on Mo's site (6 Se) and from 2.53 to 2.53 Å with Mo on W1's site (6 Se).", "The crystal's gap in r²SCAN+rVV10 is 1.09 eV, and the swap leaves no level deep in it, and no free electrons or holes.", "A learned potential (PET-OMat) gave DFT its first guesses, and found no other low minimum by pushing the atoms around this pair, leaving aside any in which it goes back. Also relaxed: Mo–W2 (6.84 Å), at the same energy; Mo–W3 (3.30 Å), 0.01 eV higher.", "The remaining notes are on the crystal's structure and ground state.", "At its size, the gap in r²SCAN+rVV10 is typically 20 to 40% too narrow, by our tests, and can be under half the real one."]}, "run_times": {"this_property": ["The learned potential PET-OMat, relaxations of a supercell with an antisite pair (72 atoms, 3 defect positions): 34 s on 16 vCPUs (AMD EPYC).", "r²SCAN+rVV10 relaxation in a fixed cell, 4 runs (72 atoms, 2×2×2 k-mesh, 4 steps): 49 to 80 s each on 16 vCPUs (AMD EPYC), summing to 4.3 min.", "r²SCAN+rVV10 single point, 9 runs (72 atoms): from 71 s (2×2×2 k-mesh, spin-polarised) to 2.8 min (18 k-points) on 16 vCPUs (AMD EPYC), summing to 14 min.", "r²SCAN+rVV10 single point, 2 runs (24 atoms): 23 s (24 k-points) and 33 s (54 k-points) on 4 vCPUs (AMD EPYC).", "Together these used 5.2 vCPU-hours.", "Its runs, timed or not, include those on the perfect crystal."]}}